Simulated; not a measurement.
{"formula": "C12H12Br2CdN2", "space_group": "C2/c", "property": "orbital make-up of the electronic states", "method": {"name": "r²SCAN+rVV10, with Löwdin's projections of the states", "program": "our DFT code", "known_error": "In our tests on 61 crystals, our DFT code and VASP agreed within 0.05 eV on a centre and 1 point on a share nine times in ten, but another choice of orbitals often changes a share by 10 to 60% of itself, and typically moves a centre by 0.1 eV, or by 0.3 for an early metal's d and 0.7 for a metal's p."}, "notes": ["Our DFT code projects the states on free atoms' orbitals, made orthogonal by Löwdin's method, and our own script averages over energy, so counts and shares are approximate.", "A shell's centre is the mean energy of the middle 80% of its filled states, over all its element's atoms, and its marks are the means around their 10% and 90% points. Its count includes its share of the bonds, so a formally empty shell has one too.", "What a shell has below the lowest energy that is counted, as in the 2s bands of N, O and F, is left out, so its count can be short.", "In our tests against measurement (in arXiv:1505.05245 and arXiv:2007.11150), r²SCAN put the d states of Zn and Cd 1.6 to 3.2 eV too high.", "Energies are from the valence-band top, and states are counted down to −12 eV, or −17 for Cd 4d. A shell may have gaps between its marks, so its centre is a mean and needn't be a level. Weight in a distant band can pull a mark far out, and the centre too.", "The shares of the highest filled and the lowest empty state are means over any states that are degenerate with them. Those within 0.3 eV can differ, since a flatter band nearby can outweigh that state.", "The rest of the states lies in shells that aren't named, such as most elements' outer s, or in no orbital, as between the atoms. Most metals' empty p shells aren't projected on, so their neighbours' counts and shares take in part of that weight.", "These states are calculated without spin–orbit coupling, which would split Br 4p.", "The remaining notes are on the crystal's structure and ground state.", "The gap in r²SCAN+rVV10 is typically 20 to 30% too narrow, by our tests."], "structure": {"cell": {"a": 17.894, "b": 10.426, "c": 7.254, "beta": 108.5}, "sites": [["N", "8f", 0.0685, 0.235, 0.3974], ["H", "8f", 0.0586, 0.0845, 0.83], ["H", "8f", 0.1588, 0.3369, 0.5847], ["H", "8f", 0.205, 0.1281, 0.2435], ["H", "8f", 0.1802, 0.1864, 1.0036], ["H", "8f", 0.243, 0.1432, 0.7087], ["H", "8f", 0.2654, 0.0883, 0.1015], ["Cd", "4e", 0, 0.42, 0.25], ["C", "8f", 0.0393, 0.1203, 0.3257], ["C", "8f", 0.0818, 0.0079, 0.3898], ["C", "8f", 0.1392, 0.2413, 0.5326], ["C", "8f", 0.1563, 0.0135, 0.5281], ["C", "8f", 0.1851, 0.134, 0.601], ["C", "8f", 0.2044, 0.1043, 0.0961], ["Br", "8f", 0.0951, 0.4125, 1.0024]], "relaxed_in": "r²SCAN+rVV10", "starting_structure": "a measured one from the Crystallography Open Database"}, "values": {"filled_shells": {"N 2p": {"electrons_per_atom": 3.6, "centre_eV": -4.08, "lower_mark_eV": -9.4, "upper_mark_eV": -0.9}, "H 1s": {"electrons_per_atom": 0.7, "centre_eV": -5.15, "lower_mark_eV": -9.1, "upper_mark_eV": -2.7}, "Cd 4d": {"electrons_per_atom": 10.0, "centre_eV": -6.42, "lower_mark_eV": -6.8, "upper_mark_eV": -5.8}, "C 2p": {"electrons_per_atom": 2.8, "centre_eV": -4.71, "lower_mark_eV": -8.9, "upper_mark_eV": -1.3}, "Br 4p": {"electrons_per_atom": 5.7, "centre_eV": -0.81, "lower_mark_eV": -2.5, "upper_mark_eV": -0.1}}, "shares_within_0.3_eV_of_the_valence_band_top_percent": {"Br 4p": 81, "N 2p": 7, "C 2p": 5, "Cd 4d": 4, "H 1s": 1, "the rest": 3}, "shares_within_0.3_eV_of_the_conduction_band_bottom_percent": {"C 2p": 72, "N 2p": 21, "H 1s": 2, "the rest": 4}, "shares_of_the_highest_filled_state_percent": {"Br 4p": 87, "N 2p": 4, "Cd 4d": 4, "C 2p": 3, "the rest": 2}, "shares_of_the_lowest_empty_state_percent": {"C 2p": 76, "N 2p": 17, "H 1s": 2, "the rest": 4}}, "ground_state": {"method": "r²SCAN+rVV10", "program": "our DFT code", "energy_above_hull_meV_per_atom": 145, "magnetic_order": "none"}, "run_times": {"this_property": ["Our DFT code, r²SCAN+rVV10 single point with density of states (58 atoms, 36 k-points, 392-point k-mesh for the density of states): 94 s on 16 vCPUs (AMD EPYC)."]}}